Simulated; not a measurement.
{"formula": "BaAg2MgV2O8", "space_group": "P-3", "property": "spin–orbit splittings at the band edges", "method": {"name": "r²SCAN with spin–orbit coupling", "program": "dft", "known_error": "In our tests on 11 semiconductors with no atom heavier than tellurium, r²SCAN's split-off energies were typically 5% under the measured ones (in Carrier and Wei, arXiv:cond-mat/0403409), while its gaps are usually too narrow, and its spin splittings have had only one test against measurement (Sakano et al., arXiv:1205.3005)."}, "notes": ["The bands, and so the gap, were made self-consistent with spin–orbit coupling, with no atom moved.", "The crystal has an inversion, which with time reversal keeps every level twofold, so no band's spins are split.", "Coordinates of k are in the reciprocal axes of the conventional cell.", "The remaining notes are on the crystal's structure and ground state.", "r²SCAN puts Cu's and Ag's filled d levels too high, so such a compound's gap is typically 0.8 to 1.5 eV too narrow, and can close."], "structure": {"cell": {"a": 5.509, "c": 7.215}, "sites": [["Ag", "2d", "1/3", "2/3", 0.3174], ["Ba", "1a", 0, 0, 0], ["Mg", "1b", 0, 0, 0.5], ["V", "2d", "1/3", "2/3", 0.7489], ["O", "2d", "1/3", "2/3", 0.9815], ["O", "6g", 0.0897, 0.3332, 0.6757]], "relaxed_in": "r²SCAN", "starting_structure": "a calculated one from the Materials Cloud three-dimensional crystals database, as copied in the data set Massive Atomic Diversity"}, "values": {"r²SCAN_gap_without_the_coupling_eV": 3.26, "r²SCAN_gap_with_the_coupling_eV": 3.22, "valence_top_at": "near k = (0.47, −0.02, 0.33)", "conduction_bottom_at": "L", "valence_spin_splitting_meV": 0, "valence_spin_splitting_coefficient_α_eV_Å": 0, "conduction_spin_splitting_meV": 0, "conduction_spin_splitting_coefficient_α_eV_Å": 0}, "ground_state": {"method": "r²SCAN", "program": "dft", "energy_above_hull_meV_per_atom": 0, "magnetic_order": "none"}, "notes_on_the_results": {"notes": ["Without the coupling, neither edge is a threefold level that lies clear of the other bands, so no split-off energy is given."]}, "run_times": {"this_property": ["r²SCAN+SOC single point with band energies (14 atoms, 4×4×4 k-mesh, with a search for the band edges): 4.1 min on 16 vCPUs (Intel Xeon)."]}}